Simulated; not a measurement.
{"formula": "Zr3VPd12", "space_group": "P4/mmm", "property": "magnetic moments under pressure", "method": {"name": "r²SCAN, from cells of slightly less and more volume with the shape and atoms relaxed, at 0 K", "program": "dft", "known_error": "In our tests of r²SCAN on three strongly magnetic metals, the net moment's fall with pressure was within 12% of the measured one in two of them, but three times too small in YFe₂, and in 29 crystals whose d ln m/d ln V was 1 or more, another meta-GGA found no magnetic order in half, and typically differed by a factor of two in the rest."}, "notes": ["The remaining notes are on the crystal's structure and ground state.", "A non-collinear magnetic order, of which none was calculated, may be lower.", "r²SCAN can give a metal moments that are too large, or that the real one lacks, and can choose the wrong order."], "caution": "The crystal's structure or ground state is in some doubt; see the notes after the results.", "values": {"log_moment_slope_with_log_volume": 0.89, "hydrostatic_bulk_modulus_GPa": 183}, "structure": {"cell": {"a": 3.976, "c": 15.874}, "sites": [["Zr", "1a", 0, 0, 0], ["Zr", "2g", 0, 0, 0.2557], ["V", "1b", 0, 0, 0.5], ["Pd", "1c", 0.5, 0.5, 0], ["Pd", "1d", 0.5, 0.5, 0.5], ["Pd", "2h", 0.5, 0.5, 0.2515], ["Pd", "4i", 0, 0.5, 0.1259], ["Pd", "4i", 0, 0.5, 0.3783]], "relaxed_in": "r²SCAN", "starting_structure": "a calculated one from the Alexandria database"}, "ground_state": {"method": "r²SCAN", "program": "dft", "energy_above_hull_meV_per_atom": 3, "magnetic_order": "ferromagnetic", "kind_of_order_is_decided_in_this_method": false}, "notes_on_the_results": {"notes": ["With 2% less and more volume (steps of 0.02 in ln V), and the shape and atoms relaxed, in the same magnetic order, the pressure changes by +3.84 and −3.47 GPa, which is a bulk modulus of 183 GPa. Each 1% of volume changes a by 0.34% and c by 0.33%.", "The integral of the spin density's size, which is 0.15 μB per atom, changes by −1.73% when squeezed and by +1.82% when stretched, so d ln m/d ln V is 0.89. The net moment changes by −0.034 and +0.036 μB per formula unit.", "The remaining notes are on the crystal's structure and ground state.", "The magnetic order is undecided, since the lowest states are too close to rank with confidence."]}, "run_times": {"this_property": ["r²SCAN relaxation in a fixed cell, 5 runs (16 atoms, 392 k-points, spin-polarised): from 26 s to 62 s (both of those: 2 steps) on 16 vCPUs, summing to 3.5 min."]}}